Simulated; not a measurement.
{"formula": "Hf2NiPdSn2", "space_group": "Pm", "property": "relaxed structure and formation energy", "method": {"name": "r²SCAN", "program": "dft", "known_error": "On alloys and other crystals with few anions or none in our tests, it missed measured formation enthalpies by 0.05 eV per atom and volumes by 1.5% on average. Its competing phases and elements may have used any of our builds. Put on one zero, their energies agreed within 0.13 meV per atom in nine of ten, but about one magnetic run in fifty ended in another state."}, "notes": ["A learned potential took the relaxation's first steps, and DFT finished it. No distortion of lower symmetry was looked for, except any that an order of spins or orbitals brings, so the crystal may be unstable against one.", "The values with spin–orbit coupling rest on a further run, with no atom moved. All the others leave it out.", "The hull is built from a list of measured and predicted phases of these elements, in the same method. Most of those were relaxed by a learned potential and then loosely by DFT, which in a few left the potential's cell as it was.", "In our tests the cohesive energies of 22 transition metals missed by 0.4 eV per atom on average, and a compound carries its elements' errors in proportion.", "A label such as Hf1 counts that element's sites, in the structure's order.", "Our list of phases has no other structure of this formula, so none was compared.", "In an intermetallic compound, boride, carbide or silicide of a transition metal, the gap in r²SCAN can be too wide as well as too narrow."], "caution": "Some of these results are doubtful; see the notes after them.", "values": {"formation_energy_eV_per_atom": -0.715, "energy_above_hull_meV_per_atom": 12, "cohesive_energy_eV_per_atom": 5.38, "band_gap_eV": 0.27, "gap_is_direct": false, "least_direct_gap_eV": 0.36, "density_g_per_cm3": 10.56, "volume_Å3_per_atom": 19.91, "magnetic_order": "none", "formation_energy_with_spin_orbit_eV_per_atom": -0.714, "band_gap_with_spin_orbit_eV": 0.27, "least_direct_gap_with_spin_orbit_eV": 0.36, "dimensions_of_bonding": 3, "is_polar": true, "nearest_neighbours_Å": {"Hf–Ni": 2.61, "Ni–Sn": 2.62, "Hf–Pd": 2.7, "Pd–Sn": 2.7}, "neighbours": {"Hf1": "4 Ni (1 at 2.64 and 3 at 2.68 Å) and 6 Sn (1 at 3.04 and 5 at 3.05 Å)", "Hf2, Hf5 and Hf8": "2 Ni at 2.63 to 2.66 Å, 2 Pd at 2.72 to 2.77 Å and 6 Sn at 3.00 to 3.24 Å", "Hf3, Hf4 and Hf6": "1 Ni at 2.61 to 2.64 Å, 3 Pd at 2.70 to 2.75 Å and 6 Sn at 3.05 to 3.21 Å", "Hf7": "3 Ni at 2.67 Å, 1 Pd at 2.71 Å and 6 Sn at 3.03 to 3.14 Å", "Ni1, Ni2, Ni3 and Ni4": "4 Hf at 2.61 to 2.68 Å and 4 Sn at 2.62 to 2.67 Å", "Pd1, Pd2, Pd3 and Pd4": "4 Hf at 2.70 to 2.77 Å and 4 Sn at 2.70 to 2.74 Å", "Sn1": "1 Ni at 2.66 Å, 3 Pd (2 at 2.71 and 1 at 2.72 Å) and 6 Hf (1 at 3.05, 2 at 3.07 and 3 at 3.19 Å)", "Sn2, Sn5 and Sn8": "3 Ni at 2.62 to 2.67 Å, 1 Pd at 2.72 to 2.74 Å and 6 Hf at 3.02 to 3.14 Å", "Sn3, Sn4 and Sn6": "2 Ni at 2.63 to 2.66 Å, 2 Pd at 2.71 to 2.72 Å and 6 Hf at 3.00 to 3.24 Å", "Sn7": "4 Pd (1 at 2.70, 2 at 2.71 and 1 at 2.72 Å) and 6 Hf (2 at 3.13, 2 at 3.15 and 2 at 3.17 Å)"}, "lowest_mixture_of_other_formulas": [{"formula": "HfNiSn", "space_group": "F-43m", "share_of_atoms": 0.5, "formation_energy_eV_per_atom": -0.681, "structure_is_from": "the Materials Project"}, {"formula": "HfPdSn", "space_group": "F-43m", "share_of_atoms": 0.5, "formation_energy_eV_per_atom": -0.774, "structure_is_from": "the Materials Project"}], "energy_above_that_mixture_meV_per_atom": 12}, "structure": {"cell": {"a": 7.608, "b": 4.382, "c": 14.546, "beta": 99.85}, "sites": [["Hf", "1a", 0, 0, 0], ["Hf", "1a", 0.2426, 0, 0.7502], ["Hf", "1a", 0.4917, 0, 0.5021], ["Hf", "1a", 0.747, 0, 0.2444], ["Hf", "1b", 0.006, 0.5, 0.5039], ["Hf", "1b", 0.2469, 0.5, 0.2445], ["Hf", "1b", 0.5021, 0.5, 0.0035], ["Hf", "1b", 0.7597, 0.5, 0.7556], ["Ni", "1a", 0.1863, 0, 0.5651], ["Ni", "1a", 0.6878, 0, 0.0623], ["Ni", "1a", 0.9403, 0, 0.8155], ["Ni", "1b", 0.187, 0.5, 0.0616], ["Pd", "1a", 0.4339, 0, 0.31], ["Pd", "1b", 0.4375, 0.5, 0.8146], ["Pd", "1b", 0.6872, 0.5, 0.5658], ["Pd", "1b", 0.9368, 0.5, 0.3106], ["Sn", "1a", 0.1237, 0, 0.3796], ["Sn", "1a", 0.3716, 0, 0.1191], ["Sn", "1a", 0.6328, 0, 0.8787], ["Sn", "1a", 0.8809, 0, 0.6296], ["Sn", "1b", 0.1217, 0.5, 0.8787], ["Sn", "1b", 0.368, 0.5, 0.6256], ["Sn", "1b", 0.6248, 0.5, 0.3759], ["Sn", "1b", 0.8741, 0.5, 0.1196]], "relaxed_in": "r²SCAN", "before_relaxation": {"source": "a calculated one from the Open Quantum Materials Database", "space_group": "Pm", "cell": {"a": 7.645, "b": 4.404, "c": 14.619, "beta": 99.86}, "sites": [["Hf", "1a", 0, 0, 0], ["Hf", "1a", 0.243, 0, 0.7502], ["Hf", "1a", 0.4929, 0, 0.5019], ["Hf", "1a", 0.7478, 0, 0.2445], ["Hf", "1b", 0.0066, 0.5, 0.5037], ["Hf", "1b", 0.2476, 0.5, 0.2445], ["Hf", "1b", 0.5018, 0.5, 0.0034], ["Hf", "1b", 0.7593, 0.5, 0.7554], ["Ni", "1a", 0.1872, 0, 0.565], ["Ni", "1a", 0.6877, 0, 0.0623], ["Ni", "1a", 0.9401, 0, 0.8153], ["Ni", "1b", 0.187, 0.5, 0.0616], ["Pd", "1a", 0.4348, 0, 0.31], ["Pd", "1b", 0.4374, 0.5, 0.8145], ["Pd", "1b", 0.6879, 0.5, 0.5656], ["Pd", "1b", 0.9376, 0.5, 0.3106], ["Sn", "1a", 0.1248, 0, 0.3796], ["Sn", "1a", 0.3719, 0, 0.119], ["Sn", "1a", 0.6328, 0, 0.8787], ["Sn", "1a", 0.8817, 0, 0.6295], ["Sn", "1b", 0.1213, 0.5, 0.8786], ["Sn", "1b", 0.3686, 0.5, 0.6255], ["Sn", "1b", 0.6257, 0.5, 0.3759], ["Sn", "1b", 0.8741, 0.5, 0.1194]]}}, "notes_on_the_results": {"notes": ["With a gap as narrow as this crystal's, r²SCAN can put the wrong valley lowest, as it does in Ge.", "The formation energy is relative to hcp Hf, ferromagnetic fcc Ni, fcc Pd (ferromagnetic in r²SCAN, unlike the real metal; the moments lower that metal by about 10 meV per Pd atom) and grey Sn.", "No moments survive from a start with parallel spins.", "The band gap is indirect, from Γ to the zone-boundary point k = (0.5, 0.5, −0.5). The least direct gap lies at Γ. Here k is in the reciprocal axes of the conventional cell."]}, "run_times": {"relaxation_and_ground_state": ["The learned potential PET-OMat, first guess at the structure, which DFT may not use (24 atoms): 10 s on 4 vCPUs (Intel Xeon).", "r²SCAN single point, 4 runs (24 atoms): from 17 s (30 k-points, spin-polarised, light settings) to 40 s (96 k-points) on 16 vCPUs (AMD EPYC), summing to 1.8 min.", "r²SCAN single point, 2 runs (24 atoms, 30 k-points): 21 s (light settings) and 31 s on 4 vCPUs (AMD EPYC).", "r²SCAN relaxation (24 atoms, 40 k-points, 4 steps): 49 s on 16 vCPUs (Intel Xeon).", "r²SCAN single point with band energies, 2 runs (24 atoms, 60 k-points): 34 s (bands at 10 k-points) and 57 s (bands at 91 k-points) on 16 vCPUs.", "r²SCAN+SOC single point with band energies (24 atoms, 30 k-points, bands at 12 k-points): 2.1 min on 16 vCPUs (Intel Xeon).", "Together these used 1.7 vCPU-hours."]}}